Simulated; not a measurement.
{"formula": "NaLi3(NH2)4", "space_group": "I-4", "property": "quasiparticle band gap", "method": {"name": "G₀W₀ from r²SCAN, without phonons or spin–orbit coupling", "program": "dft", "known_error": "In our tests on 44 semiconductors without heavy atoms, none an oxide, G₀W₀ from r²SCAN missed the measured band gap by 0.15 eV on average, and was more often too wide."}, "notes": ["Excitons absorb light below this gap: by some tens of meV in a covalent semiconductor, by up to several tenths of an eV in an oxide, and by 1 to 4 eV where molecular ions or separate groups, such as NO₂⁻ or VO₄³⁻, hold them.", "The DFT code gives the quasiparticle levels, and our own scripts extrapolate them in plane waves and k-points and interpolate them onto a denser mesh of k-points.", "Coordinates of k are in the reciprocal axes of the conventional cell."], "values": {"band_gap_eV": 5.93, "gap_type": "indirect", "valence_top_at": "zone-boundary point k = (0.5, 0.5, 0)", "conduction_bottom_at": "Γ", "least_direct_gap_eV": 6.07, "least_direct_gap_at": "Γ", "numerical_error_eV": 0.07, "quasiparticle_weight_at_valence_top": 0.79, "quasiparticle_weight_at_conduction_bottom": 0.85, "gap_between_the_same_states_in_r²SCAN_eV": 3.21, "gap_between_the_same_states_with_bare_exchange_eV": 11.5}, "structure": {"cell": {"a": 4.993, "c": 11.474}, "sites": [["Na", "2a", 0, 0, 0], ["Li", "2c", 0, 0.5, 0.25], ["Li", "4e", 0, 0, 0.2386], ["N", "8g", 0.2322, 0.2584, 0.3519], ["H", "8g", 0.0771, 0.6767, 0.6383], ["H", "8g", 0.0958, 0.2566, 0.4184]], "relaxed_in": "r²SCAN", "starting_structure": "a calculated one from the Materials Project"}, "ground_state": {"method": "r²SCAN", "program": "dft", "energy_above_hull_meV_per_atom": 0, "band_gap_eV": 3.21, "magnetic_order": "none"}, "notes_on_the_results": {"notes": ["On 32 k-points, with the screening and the empty bands cut off at 100 eV, G₀W₀'s gap is an unconverged 5.52 eV. Extrapolating the mesh, from 16 and 32 points, changes that by −0.01 eV. Extrapolating the basis, by runs with harder PAW files and cutoffs of up to 260 eV on a coarser mesh, and by a remainder that is fitted to higher cutoffs in small cells, changes it by +0.42 eV. The numerical error is about ±0.07 eV, mostly from the basis."]}, "run_times": {"this_property": ["G₀W₀@r²SCAN quasiparticle energies with their ground state, 5 runs (16 atoms): from 10 s (16 k-points, 348 bands, 100 eV screening cutoff) to 41 s (16 k-points, 711 bands, 165 eV screening cutoff) on 4 vCPUs (Intel Xeon), summing to 1.8 min.", "G₀W₀@r²SCAN quasiparticle energies with their ground state (16 atoms, 16 k-points, 1,385 bands, 260 eV screening cutoff): 54 s on 16 vCPUs (Intel Xeon).", "r²SCAN single point with band energies (16 atoms, 75 k-points, bands at 5 k-points): 6 s on 4 vCPUs (Intel Xeon).", "Together these used 22 vCPU-minutes."]}}